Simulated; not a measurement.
{"material": "amorphous Zn₆₈Ge₁₉In₁₃ oxide", "family": "amorphous oxide semiconductors", "design": {"base": "Zn", "second": "Ge", "second_percent": 19, "third": "In", "third_percent": 13, "fourth": null, "fourth_percent": 0}, "nominal_atomic_percent": {"Ge": 8.43, "In": 5.76, "O": 55.65, "Zn": 30.16}, "method": "One cell of this glass, which learned potentials quenched from the melt and DFT then relaxed. One cell's values scatter about the glass's. Springs kept the hot anions from pairing. So fast a quench leaves more disorder than a real glass has, and the composition may really crystallise or unmix. VASP then calculated the cells in r²SCAN+rVV10 at one k-point, without spin. A learned potential proposes how the ions follow a strain or a field, and directions in which it slides are pinned. That can leave one cell's modulus a fifth too high. The moduli are Voigt's averages, an upper bound. Neighbours are counted within 1.32 times the cation's usual distance to its three nearest anions, and their means are over the cations. The mean bond length averages each kind of bond's median. The formation energy is from the elements' crystals and molecules, with no correction. The electrons' responses are plain r²SCAN's. The spectrum is of independent electrons on a finer mesh, with the empty bands raised by HSE06's shift. Tauc's line is fitted where α is 30,000 to 200,000 per cm, and no gap is given where it ends well below the cells' lowest transitions. The index is at 633 nm, from ε∞ in a finite field, with that spectrum's dispersion.", "check_against_measurements": {"summary": "Against measurements on dense films and bulk glasses of oxides and oxynitrides, this method's mean error, and its root-mean-square error in a change, were: density 1% low and 5% (45 cases); Young's modulus 18% low and 21% (29 cases); index 1% high and 3% (34 cases); dielectric constant κ 3% low and 37% (76 cases); Tauc gap 13% low and 23% (31 cases, and 1 with no value). Over amorphous materials of all sorts, they were 1% high and 2% for 50 bond lengths, and 1% high and 13% for 53 coordination numbers. No formation energy or thermal conductivity was compared.", "properties": {"density": {"bar": "met", "least_change_taken_as_resolved": "12%"}, "Young's modulus": {"bar": "missed, with an error in a change of 21% (23% among films), against a bar of 11% and 64% for predicting no change", "least_change_taken_as_resolved": "26%"}, "refractive index": {"bar": "missed, with an error in a change of 4.1% among films, against a bar of 3.5% and 19% for predicting no change", "least_change_taken_as_resolved": "7%"}, "dielectric constant κ": {"bar": "missed, with an error in a change of 37% (45% among films), against a bar of 15% and 90% for predicting no change", "least_change_taken_as_resolved": "57%"}, "mean bond length": {"bar": "missed, with an error in a change of 2.7% among films, against a bar of 2% and 22% for predicting no change", "least_change_taken_as_resolved": "4%"}, "mean coordination number": {"bar": "missed, with an error in a change of 13% (15% among films), against a bar of 10% and 69% for predicting no change", "least_change_taken_as_resolved": "17%"}}}, "atoms_in_the_cell": {"Ge": 9, "In": 6, "O": 58, "Zn": 31}, "density_g_per_cm3": 5.534, "youngs_modulus_gpa": 95.711, "mean_coordination": 4.391, "mean_bond_length_angstrom": 1.963, "formation_energy_ev_per_atom": -1.638, "bulk_modulus_gpa": 93.961, "shear_modulus_gpa": 35.976, "failures": [], "structure_from_the_learned_potential": {"cubic_cell_side_angstrom": 10.946, "positions_angstrom": {"Ge": [[7.602, 6.818, 1.48], [4.977, 5.234, 6.786], [0.37, 10.772, 0.339], [0.27, 8.587, 2.534], [9.096, 4.749, 10.24], [9.45, 10.545, 8.692], [9.635, 2.756, 7.613], [4.791, 7.877, 9.174], [2.605, 1.87, 5.109]], "In": [[5.71, 5.089, 10.208], [1.749, 4.289, 6.764], [6.981, 1.985, 9.981], [1.569, 9.207, 8.733], [10.387, 6.184, 7.914], [7.276, 8.063, 7.453]], "O": [[6.127, 10.122, 3.397], [9.157, 7.392, 6.743], [5.715, 3.745, 6.321], [6.091, 6.503, 6.187], [6.146, 5.933, 1.187], [6.706, 1.381, 5.838], [4.984, 9.328, 10.227], [3.026, 2.608, 6.742], [1.768, 9.802, 10.761], [1.258, 5.122, 8.788], [8.616, 1.547, 8.457], [0.707, 6.063, 6.281], [6.33, 6.952, 9.08], [9.533, 6.389, 9.774], [4.115, 6.609, 10.525], [5.292, 8.929, 7.706], [1.515, 3.414, 4.746], [10.101, 8.604, 4.018], [7.167, 0.452, 0.403], [1.351, 0.62, 5.27], [5.271, 1.436, 8.858], [0.898, 1.169, 1.315], [1.454, 9.915, 3.007], [10.446, 8.957, 9.086], [1.239, 8.808, 6.645], [8.997, 0.079, 4.056], [9.187, 2.96, 5.899], [1.352, 4.189, 1.464], [8.767, 5.482, 1.111], [4.5, 4.925, 8.463], [9.352, 4.364, 8.286], [10.478, 0.49, 9.879], [2.389, 2.452, 9.873], [10.285, 5.208, 3.678], [4.036, 0.688, 5.531], [3.382, 5.597, 6.127], [1.316, 7.259, 3.43], [7.107, 4.396, 3.784], [4.155, 4.869, 2.66], [0.429, 2.599, 7.556], [7.514, 4.026, 10.027], [0.082, 7.383, 1.227], [5.39, 3.183, 0.264], [7.976, 8.225, 0.544], [3.99, 0.463, 1.055], [2.774, 10.775, 8.043], [6.341, 1.929, 2.845], [7.589, 7.324, 3.177], [3.211, 2.02, 3.423], [7.872, 9.774, 8.865], [9.584, 2.693, 2.874], [3.884, 8.261, 1.981], [3.073, 7.699, 8.456], [7.269, 9.228, 5.67], [10.27, 9.776, 1.348], [10.242, 3.527, 10.712], [9.736, 10.608, 6.932], [3.639, 8.679, 5.259]], "Zn": [[10.523, 3.425, 4.543], [10.865, 2.811, 1.478], [8.007, 9.235, 3.757], [8.167, 1.415, 2.985], [5.06, 2.006, 6.966], [2.869, 5.866, 9.296], [2.637, 10.208, 6.08], [1.984, 1.59, 8.242], [5.446, 9.166, 5.1], [6.98, 9.624, 10.607], [4.257, 6.471, 1.654], [5.624, 3.685, 2.3], [7.293, 3.182, 5.318], [10.758, 6.738, 4.708], [9.838, 8.067, 10.788], [2.601, 3.863, 2.943], [8.727, 4.474, 2.774], [8.105, 0.126, 5.934], [6.818, 6.139, 4.482], [1.195, 3.816, 10.304], [10.303, 8.876, 6.239], [3.986, 1.975, 10.686], [5.545, 0.866, 4.326], [3.566, 9.525, 0.643], [5.789, 0.285, 1.779], [2.562, 7.344, 6.359], [2.493, 0.626, 2.297], [4.733, 10.594, 8.502], [2.897, 8.423, 3.538], [10.893, 10.892, 4.176], [0.566, 5.773, 2.161]]}}, "structure_relaxed_by_dft": {"cubic_cell_side_angstrom": 10.885, "positions_angstrom": {"Ge": [[7.586, 6.777, 1.486], [4.96, 5.214, 6.742], [0.387, 10.728, 0.349], [0.241, 8.561, 2.543], [9.049, 4.735, 10.133], [9.397, 10.546, 8.634], [9.571, 2.743, 7.55], [4.784, 7.842, 9.132], [2.615, 1.846, 5.085]], "In": [[5.676, 5.062, 10.186], [1.727, 4.252, 6.721], [6.969, 1.981, 10.006], [1.546, 9.136, 8.682], [10.353, 6.21, 7.85], [7.275, 8.033, 7.44]], "O": [[6.056, 9.998, 3.405], [9.11, 7.354, 6.653], [5.71, 3.733, 6.271], [6.061, 6.506, 6.16], [6.115, 5.912, 1.202], [6.64, 1.352, 5.889], [4.993, 9.306, 10.183], [3.036, 2.598, 6.708], [1.737, 9.682, 10.722], [1.231, 5.131, 8.729], [8.579, 1.541, 8.457], [0.696, 6.007, 6.198], [6.333, 6.928, 9.056], [9.458, 6.391, 9.688], [4.093, 6.591, 10.485], [5.28, 8.895, 7.649], [1.489, 3.37, 4.701], [10.019, 8.539, 4.022], [7.281, 0.518, 0.601], [1.321, 0.626, 5.228], [5.274, 1.427, 8.877], [0.963, 1.2, 1.278], [1.438, 9.881, 3.005], [10.362, 8.922, 9.019], [1.195, 8.737, 6.617], [8.909, 0.084, 3.956], [9.117, 2.866, 5.831], [1.366, 4.187, 1.433], [8.72, 5.426, 1.066], [4.497, 4.905, 8.427], [9.305, 4.369, 8.189], [10.495, 0.514, 9.797], [2.432, 2.523, 9.767], [10.202, 5.111, 3.614], [3.996, 0.629, 5.519], [3.358, 5.54, 6.084], [1.292, 7.214, 3.4], [7.051, 4.363, 3.737], [4.13, 4.854, 2.716], [0.429, 2.581, 7.491], [7.463, 4.012, 9.911], [10.884, 7.37, 1.234], [5.39, 3.16, 0.319], [7.933, 8.219, 0.589], [3.962, 0.449, 1.02], [2.744, 10.71, 8.021], [6.299, 1.879, 2.89], [7.605, 7.256, 3.186], [3.241, 2.017, 3.406], [7.822, 9.766, 8.869], [9.492, 2.584, 2.783], [3.903, 8.24, 1.996], [3.071, 7.664, 8.402], [7.258, 9.201, 5.67], [10.184, 9.795, 1.38], [10.179, 3.493, 10.611], [9.702, 10.597, 6.876], [3.599, 8.597, 5.254]], "Zn": [[10.436, 3.324, 4.467], [10.817, 2.813, 1.451], [7.933, 9.166, 3.744], [8.125, 1.21, 2.562], [5.044, 2.021, 6.985], [2.864, 5.836, 9.233], [2.581, 10.128, 6.044], [1.947, 1.567, 8.215], [5.41, 9.076, 5.213], [6.953, 9.634, 10.623], [4.237, 6.437, 1.697], [5.568, 3.622, 2.363], [7.228, 3.095, 5.206], [10.609, 6.649, 4.657], [9.754, 8.065, 10.702], [2.561, 3.869, 2.973], [8.648, 4.363, 2.697], [8.095, 0.174, 5.848], [6.8, 6.09, 4.473], [1.205, 3.831, 10.26], [10.22, 8.874, 6.112], [3.977, 1.971, 10.625], [5.543, 0.804, 4.361], [3.533, 9.442, 0.625], [5.676, 0.252, 1.843], [2.497, 7.267, 6.282], [2.51, 0.615, 2.312], [4.702, 10.548, 8.452], [2.874, 8.376, 3.529], [10.793, 0.064, 4.099], [0.545, 5.754, 2.124]]}}, "run_times": ["melt and quench on the learned potential PET-MAD-S 1.6 (with VASP's single points, to correct its pressure), 6 runs (99 to 104 atoms): 3,411 to 4,645 s each on 16 vCPUs (AMD EPYC, Intel Xeon).", "r²SCAN+rVV10 relaxation in VASP, 6 runs (99 to 104 atoms): 768 to 6,242 s each on 16 vCPUs (AMD EPYC, Intel Xeon).", "r²SCAN response to a field in VASP, 4 runs (99 to 104 atoms): 1,791 to 3,643 s each on 16 vCPUs (AMD EPYC).", "r²SCAN+rVV10 force constants in VASP, 4 runs (99 to 104 atoms): 1,307 to 2,356 s each on 16 vCPUs (AMD EPYC).", "r²SCAN+rVV10 elastic constants in VASP, 6 runs (99 to 104 atoms): 1,728 to 4,460 s each on 16 vCPUs (AMD EPYC, Intel Xeon).", "HSE06 levels in VASP, 4 runs (99 to 104 atoms): 304 to 564 s each on 16 vCPUs (AMD EPYC, Intel Xeon).", "r²SCAN optical spectrum in VASP, 4 runs (99 to 104 atoms): 2,117 to 3,174 s each on 16 vCPUs (AMD EPYC)."]}